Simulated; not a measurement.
{"formula": "C13H10ClN3O3", "space_group": "P-1", "property": "band gap", "method": {"name": "HSE06, without phonons or spin–orbit coupling, but for the values that name the coupling", "program": "dft", "known_error": ""}, "notes": ["HSE06's band edges were sought on its k-mesh, at points where the ground state's bands lie at or near their edges, and where its own levels pointed to a narrower gap. So a place that symmetry doesn't fix is usually taken from those bands, and is only rough.", "Coordinates of k are in the reciprocal axes of the conventional cell."], "structure": {"cell": {"a": 5.876, "b": 7.039, "c": 15.655, "alpha": 79.07, "beta": 81.44, "gamma": 64.86}, "sites": [["C", "2i", 0.009, 0.2793, 0.4549], ["C", "2i", 0.0097, 0.2138, 0.8808], ["C", "2i", 0.0437, 0.7888, 0.4514], ["C", "2i", 0.0924, 0.0653, 0.6935], ["C", "2i", 0.1181, 0.4813, 0.8129], ["C", "2i", 0.1487, 0.1158, 0.6056], ["C", "2i", 0.1567, 0.8919, 0.2746], ["C", "2i", 0.2207, 0.9527, 0.1809], ["C", "2i", 0.244, 0.3076, 0.9544], ["C", "2i", 0.2465, 0.4605, 0.8842], ["C", "2i", 0.2916, 0.7527, 0.4201], ["C", "2i", 0.3138, 0.3239, 0.3471], ["C", "2i", 0.3473, 0.8052, 0.332], ["H", "2i", 0.126, 1.0032, 0.0562], ["H", "2i", 0.1116, 0.5976, 0.7555], ["H", "2i", 0.1766, 0.4815, 0.3249], ["H", "2i", 0.2414, -0.0074, 0.7379], ["H", "2i", 0.3416, 0.0812, 0.5802], ["H", "2i", 0.3188, 0.2133, 0.3058], ["H", "2i", 0.3387, 0.2816, 0.0127], ["H", "2i", 0.4395, 0.6803, 0.4648], ["H", "2i", 0.499, 0.3231, 0.3472], ["H", "2i", 0.4598, 0.2264, 0.693], ["O", "2i", 0.1467, 0.6487, 0.5989], ["O", "2i", 0.2483, 0.2566, 0.4366], ["O", "2i", 0.3607, 0.0458, 0.1597], ["N", "2i", -0.0012, 0.3591, 0.8116], ["N", "2i", 0.1132, 0.9165, 0.1168], ["N", "2i", 0.1257, 0.1839, 0.9529], ["Cl", "2i", 0.401, 0.6212, 0.8835]], "relaxed_in": "r²SCAN+rVV10", "starting_structure": "a measured one from the Crystallography Open Database"}, "values": {"band_gap_eV": 3.74, "gap_type": "indirect", "valence_top_at": "zone-boundary point k = (0, 0.5, 0.5)", "conduction_bottom_at": "Γ", "least_direct_gap_eV": 3.84, "least_direct_gap_at": "near k = (0.02, 0.38, 0.2)", "band_gap_with_spin_orbit_eV": 3.74}, "ground_state": {"method": "r²SCAN+rVV10", "program": "dft", "energy_above_hull_meV_per_atom": 272, "band_gap_eV": 2.97, "magnetic_order": "none"}, "notes_on_the_results": {"notes": ["Spin–orbit coupling doesn't change the gap in r²SCAN on this structure, and so is taken not to change HSE06's.", "The remaining notes are on the crystal's structure and ground state.", "Its volume ends 8% smaller than in the measured structure from which it began. The calculation leaves out thermal and zero-point expansion."]}, "run_times": {"this_property": ["HSE06 single point with band energies (60 atoms, 24 k-points, bands at 6 k-points): 23 s on 32 vCPUs (AMD EPYC).", "r²SCAN single point, 2 runs (60 atoms): 5 s (24 k-points) and 16 s (84 k-points) on 16 vCPUs (AMD EPYC).", "r²SCAN single point with band energies, 2 runs (60 atoms, 24 k-points): 9 s (bands at 30 k-points) and 33 s (bands at 79 k-points) on 16 vCPUs.", "r²SCAN+SOC single point with band energies (60 atoms, 24 k-points, with a search for the band edges over many further k-points): 41 s on 16 vCPUs (Intel Xeon).", "Together these used 40 vCPU-minutes.", "Of these, the runs added for a study of the band edges with spin–orbit coupling (methods run: r²SCAN, r²SCAN+SOC) used 28 vCPU-minutes.", "A calculation may also rest on runs that weren't added for it."]}}